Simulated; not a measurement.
{"formula": "Y6Sb2AsTe3", "space_group": "C2/m", "property": "optical response and colour of a metal", "method": {"name": "r²SCAN+rVV10", "program": "dft", "known_error": "In our tests on 21 metals, its reflectance near 633 nm missed the measured one by 4 percentage points in the median, but by 19 to 28 in copper, TiN and AuAl₂, and in an earlier test by 38 in VN."}, "notes": ["The spectrum is that of independent particles, without local fields or spin–orbit coupling. The free electrons' damping isn't calculated, but taken as 0.1 eV. The transitions between bands are smeared by 0.1 eV, and their lifetimes, which would smooth peaks and dips, are left out.", "A reflectance is a flat surface's at normal incidence, and the colour is that of its mirror reflection in daylight. They and ε are means over polarisations. The film is free-standing and has that mean ε, and the sunlight is AM1.5G. The sphere is far smaller than the wavelength, and a value for a range is a mean over photon energy.", "The lowest plasmon is taken as the first energy at which ε₁ rises through zero with an ε₂ under 2, or under 5 if that zero is sharp. The strongest peak of energy loss can lie far higher."], "structure": {"cell": {"a": 18.896, "b": 4.295, "c": 8.672, "beta": 103.69}, "sites": [["Y", "4i", 0.1543, 0, 0.0823], ["Y", "4i", 0.1676, 0, 0.5763], ["Y", "4i", 0.4991, 0, 0.7763], ["Sb", "4i", 0.3336, 0, 0.6679], ["As", "2a", 0, 0, 0], ["Te", "2c", 0, 0, 0.5], ["Te", "4i", 0.3303, 0, 0.1652]], "relaxed_in": "r²SCAN+rVV10", "starting_structure": "a calculated one from the Alexandria database"}, "values": {"unscreened_plasma_energy_of_free_electrons_eV": 3.08, "least_unscreened_plasma_energy_over_polarisations_eV": 2.67, "polarisation_of_plasmon_and_onset": "in the direction in which the crystal conducts best", "lowest_plasmon_eV": 1.43, "interband_onset_eV": null, "width_of_clear_window_above_plasmon_eV": 0.0, "reflectance_percent": {"450 nm": 32, "550 nm": 28, "633 nm": 24, "650 nm": 23}, "permittivity_at_633_nm": {"ε1": 6.2, "ε2": 4.3}, "interband_ε2": {"0.5 eV": 34, "0.75 eV": 12, "1 eV": 7.1, "1.25 eV": 3.1, "1.5 eV": 2.3, "2 eV": 4.3, "3 eV": 7.6, "5 eV": 10}, "colour_CIELAB": {"L*": 60, "a*": -3, "b*": -7, "C*": 7}, "sunlight_absorbed_by_an_opaque_piece_percent": 60, "daylight_through_a_10_nm_film_percent": 55, "width_of_hyperbolic_range_eV": 0.0, "absorption_of_a_small_sphere_in_water_um2_per_um3": {"400 to 700 nm": 11, "700 to 1350 nm": 16}, "mean_interband_ε2_from_800_to_2500_nm": 9.1}, "ground_state": {"method": "r²SCAN+rVV10", "program": "dft", "energy_above_hull_meV_per_atom": 10, "magnetic_order": "none"}, "notes_on_the_results": {"notes": ["The free electrons' plasma energy is 3.08 eV (3.5 along b, 3.0 nearly perpendicular to the bc plane and 2.7 at 5° from c). The plasmon is given for light polarised in the direction in which the crystal conducts best. With the transitions between bands, the lowest plasmon lies at 1.43 eV, where that polarisation's ε₁ rises through zero and ε₂, with the free electrons' part, is 1.7.", "Up to 8 eV, the mean ε₂ of the transitions between bands has a local peak of 10 at 4.6 eV. For light polarised in the direction in which the crystal conducts best, the ε₂ of the transitions between bands is already over 1 at 0.3 eV, the lowest energy that is looked at, so no onset is given. It is over 1 at the plasmon, so no clear window, in which it would stay under 1, opens there.", "At 633 nm, depending on the polarisation, the reflectance runs from 23 to 26%, a contrast of 3 points.", "Between 0.5 and 5 eV, a small sphere of it in water absorbs with its most prominent peak at 1.29 eV, where its cross-section for each volume is 47 μm² per μm³ and ε is −3.2 + 2.0i for the polarisation that absorbs most. The sphere's plasmon needs ε₁ near −3.5 and a small ε₂.", "From 5.42 eV to 5.55 eV, ε₁ is negative for one polarisation and positive for another, and that is the widest of several such stretches. But to count as hyperbolic it has to be larger in size than ε₂ in both, and no such range is 0.05 eV wide. Within that stretch it comes nearest at 5.46 eV, where ε is −0.28 + 9.9i at 40° from a and 0.22 + 8.8i at 26° from c."]}, "run_times": {"this_property": ["r²SCAN+rVV10 single point with independent-particle optics (12 atoms, 200 k-points, 100-point k-mesh for the optics, 204 bands, k·p interpolation between the k-points): 73 s on 16 vCPUs (AMD EPYC)."]}}